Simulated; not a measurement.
{"formula": "Rb3NaIr2O8", "space_group": "C2/m", "property": "Bader charges", "method": {"name": "r²SCAN, with Bader's analysis of the density", "program": "our DFT code", "known_error": "In our tests on over 100 crystals, our DFT code's and VASP's mean charges of an element differed by 0.01 e in the median, and by about 0.3 e at most, in perchlorates, where our DFT code's match a calculation with all the electrons."}, "notes": ["Sites are numbered by element in the order of the structure's list, and are given only where an element's atoms differ by 0.05 e or more.", "A Bader charge is not an oxidation state: in a salt it's usually smaller, and in an alloy it also counts how the atoms share the space.", "Our own script averages the atoms' charges, and gives any maximum of the density on a bond between two like atoms of a non-metal or metalloid to those atoms.", "The values leave out spin–orbit coupling.", "The remaining notes are on the crystal's structure and ground state.", "The magnetic orders were compared without spin–orbit coupling, which is strong on Ir, and can change which is lowest.", "r²SCAN can choose the wrong magnetic order, or give one to a crystal that really has none."], "caution": "The crystal's structure or ground state is in some doubt; see the notes after the results.", "structure": {"cell": {"a": 10.408, "b": 6.114, "c": 8.018, "beta": 93.62}, "sites": [["Rb", "2a", 0, 0, 0], ["Rb", "4i", 0.3395, 0, 0.6554], ["Na", "2c", 0, 0, 0.5], ["Ir", "4i", 0.3328, 0, 0.2164], ["O", "4i", 0.187, 0, 0.333], ["O", "4i", 0.3506, 0, 0.9995], ["O", "8j", 0.1057, 0.2417, 0.7025]], "relaxed_in": "r²SCAN", "starting_structure": "a calculated one, made by putting other elements into a structure from the Materials Project or the Crystallography Open Database and relaxing it with the learned potential PET-OMat"}, "values": {"mean_charges_e": {"Rb": 0.88, "Na": 0.9, "Ir": 1.97, "O": -0.93}, "charges_of_unlike_sites_e": {"O1": -0.96, "O2": -0.89, "O3": -0.94}, "mean_basin_volumes_Å3": {"Rb": 25.3, "Na": 8.6, "Ir": 15.8, "O": 17.3}}, "ground_state": {"method": "r²SCAN", "program": "our DFT code", "energy_above_hull_meV_per_atom": 115, "magnetic_order": "antiferromagnetic"}, "notes_on_the_results": {"notes": ["The remaining notes are on the crystal's structure and ground state.", "The crystal's relaxation began in space group P-3m1 with 14 atoms in the primitive cell, and didn't keep that symmetry.", "Without a U, the gap in r²SCAN of a compound with moments on an open d shell can be several times too narrow."]}, "run_times": {"this_property": ["Our DFT code, r²SCAN single point with Bader charges (28 atoms, 72 k-points, spin-polarised): 2.7 min on 16 vCPUs (Intel Xeon)."]}}